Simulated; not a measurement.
{"formula": "CaLaMg2", "space_group": "P4/mmm", "property": "plasma frequency and Fermi velocity", "method": {"name": "r²SCAN", "program": "The DFT code and BoltzTraP2 26.3.1", "known_error": "In our tests on 28 metals, its plasma frequencies missed the measured ones by 13% in the median and were mostly too high, most of all in the magnets Fe and FeSn, at 1.7 and 2.6 times the measured."}, "notes": ["BoltzTraP2 interpolated the bands from 400 irreducible k-points. The sums over the Fermi surface are at 300 K, without spin–orbit coupling. The plasma frequency is Drude's, unscreened. All electrons are taken to have one mean free path λ, which isn't calculated. Correlations that make electrons heavier are left out.", "These are the figures of the magnetic order that is given, and can change much with that order."], "caution": "The crystal's structure or ground state is in some doubt; see the notes after the results.", "structure": {"cell": {"a": 4.011, "c": 7.875}, "sites": [["Ca", "1a", 0, 0, 0], ["La", "1b", 0, 0, 0.5], ["Mg", "2h", 0.5, 0.5, 0.2486]], "relaxed_in": "r²SCAN", "starting_structure": "a calculated one from the Alexandria database"}, "values": {"plasma_frequency_eV": 3.43, "rms_fermi_velocity_1e5_m_per_s": 3.87, "resistivity_times_mean_free_path_1e-16_ohm_m2": 17.7, "lowest_plasma_frequency_eV": 2.99, "highest_plasma_frequency_eV": 3.64, "resistivity_times_mean_free_path_along_best_axis_1e-16_ohm_m2": 15.9, "resistivity_times_mean_free_path_along_worst_axis_1e-16_ohm_m2": 23.1, "spin_polarisation_of_current_percent": -10}, "ground_state": {"method": "r²SCAN", "program": "dft", "energy_above_hull_meV_per_atom": 28, "magnetic_order": "ferromagnetic", "kind_of_order_is_decided_in_this_method": false}, "notes_on_the_results": {"notes": ["The plasma frequency is 3.64 eV in the ab plane and 2.99 along c, with a root mean square of 3.43.", "The resistivity times λ is 15.9 × 10⁻¹⁶ Ω m² in the ab plane and 23.1 along c, with a harmonic mean of 17.7.", "The mean plasma frequency is 2.31 eV for the majority spin and 2.54 eV for the minority spin, which add in squares. In these sums the two spins have 0.48 and 0.47 states per eV and atom, with root-mean-square velocities of 3.66 and 4.08 × 10⁵ m/s. With one relaxation time, the current's spin polarisation is 10%, in favour of the minority spin.", "The remaining notes are on the crystal's structure and ground state.", "The crystal lies 28 meV per atom above another structure of this formula, one from the Materials Project in space group Fm-3m.", "The magnetic order is undecided, since the lowest states are too close to rank with confidence. DFT often gives a metal weak moments that the real one lacks, so this one's may not be real."]}, "run_times": {"this_property": ["r²SCAN single point with band energies, 5 runs (4 atoms, 1,728 k-points, spin-polarised): from 11 s (bands at 72 k-points) to 20 s (bands at 160 k-points) on 16 vCPUs (AMD EPYC), summing to 77 s.", "BoltzTraP2, band interpolation and Boltzmann transport, 3 runs (4 atoms, 10 bands): from 6 s (72 irreducible k-points) to 11 s (400 irreducible k-points) on 4 vCPUs (Intel Xeon), summing to 23 s.", "Together these used 22 vCPU-minutes."]}}